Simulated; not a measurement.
{"formula": "SrMg2Pt", "space_group": "Cmcm", "property": "relaxed structure and formation energy", "method": {"name": "r²SCAN", "program": "our DFT code", "known_error": "On alloys and other crystals with few anions or none in our tests, it missed measured formation enthalpies by 0.05 eV per atom and volumes by 1.5% on average."}, "notes": ["A learned potential took the relaxation's first steps, and DFT finished it. No distortion of lower symmetry was looked for, except any that an order of spins or orbitals brings, so the crystal may be unstable against one.", "The values with spin–orbit coupling rest on a further run, with no atom moved. All the others leave it out. In our tests on six compounds, our DFT code and VASP differed by 0.01 eV per atom on average in the coupling's effect on the formation energy.", "The hull is built from a list of measured and predicted phases of these elements, in the same method. Most of those were relaxed by a learned potential and then loosely by DFT, which in a few left the potential's cell as it was.", "In our tests the cohesive energies of 22 transition metals missed by 0.4 eV per atom on average, and a compound carries its elements' errors in proportion.", "The states at the Fermi level are averaged over about 0.1 eV.", "The formation energy is relative to fcc Sr (ferromagnetic in r²SCAN, unlike the real metal; the moments lower it by about 8 meV per atom), hcp Mg and fcc Pt.", "Our list of phases has no other structure of this formula, so none was compared."], "values": {"formation_energy_eV_per_atom": -0.644, "energy_above_hull_meV_per_atom": 0, "cohesive_energy_eV_per_atom": 3.37, "band_gap_eV": 0.0, "states_at_fermi_level_per_eV_per_atom": 0.54, "unenhanced_sommerfeld_coefficient_mJ_per_K2_per_mol_of_atoms": 1.27, "density_g_per_cm3": 5.52, "volume_Å3_per_atom": 24.91, "magnetic_order": "none", "formation_energy_with_spin_orbit_eV_per_atom": -0.624, "band_gap_with_spin_orbit_eV": 0.0, "states_at_fermi_level_with_spin_orbit_per_eV_per_atom": 0.52, "dimensions_of_bonding": 3, "is_polar": false, "nearest_neighbours_Å": {"Mg–Pt": 2.74, "Sr–Pt": 3.19}, "neighbours": {"Sr": "3 Pt (1 at 3.19 and 2 at 3.28 Å) and 10 Mg (2 at 3.50, 4 at 3.60 and 4 at 3.65 Å)", "Mg": "3 Pt (2 at 2.74 and 1 at 2.77 Å), 3 Mg (2 at 2.99 and 1 at 3.06 Å) and 5 Sr (1 at 3.50, 2 at 3.60 and 2 at 3.65 Å)", "Pt": "6 Mg (4 at 2.74 and 2 at 2.77 Å) and 3 Sr (1 at 3.19 and 2 at 3.28 Å)"}, "lowest_mixture_of_other_formulas": [{"formula": "SrMgPt", "space_group": "P4/nmm", "share_of_atoms": 0.562, "formation_energy_eV_per_atom": -0.798, "structure_is_from": "OQMD"}, {"formula": "Mg3Pt", "space_group": "P6_3cm", "share_of_atoms": 0.25, "formation_energy_eV_per_atom": -0.62, "structure_is_from": "the Materials Project"}, {"formula": "SrMg2", "space_group": "P6_3/mmc", "share_of_atoms": 0.188, "formation_energy_eV_per_atom": -0.111, "structure_is_from": "the Materials Project"}], "energy_above_that_mixture_meV_per_atom": -20}, "structure": {"cell": {"a": 4.34, "b": 11.297, "c": 8.13}, "sites": [["Sr", "4c", 0, 0.0514, 0.25], ["Mg", "8f", 0, 0.3296, 0.0618], ["Pt", "4c", 0, 0.7691, 0.25]], "relaxed_in": "r²SCAN", "before_relaxation": {"source": "a calculated one from the Materials Cloud three-dimensional crystals database, as copied in the data set Massive Atomic Diversity", "space_group": "Cmcm", "cell": {"a": 4.311, "b": 11.034, "c": 8.109}, "sites": [["Sr", "4c", 0, 0.054, 0.25], ["Mg", "8f", 0, 0.3343, 0.0602], ["Pt", "4c", 0, 0.7699, 0.25]]}}, "notes_on_the_results": {"notes": ["The relaxed crystal is itself among the listed phases, one built by analogy with a form of SrMg₂Pd.", "No moments survive from a start with parallel spins."]}, "run_times": {"relaxation_and_ground_state": ["Our DFT code, r²SCAN single point, 4 runs (8 atoms): from 4 s (162 k-points, light settings) to 27 s (48 k-points, spin-polarised) on 4 vCPUs (AMD EPYC), summing to 52 s.", "Our DFT code, r²SCAN relaxation, 2 runs (8 atoms): 14 s (480 k-points, 4 steps) and 18 s (240 k-points, 5 steps) on 16 vCPUs (AMD EPYC).", "Our DFT code, r²SCAN single point with band energies (8 atoms, 240 k-points, bands at 193 k-points): 16 s on 16 vCPUs (AMD EPYC).", "Our DFT code, r²SCAN single point with density of states (8 atoms, 108 k-points, 864-point k-mesh for the density of states): 4 s on 16 vCPUs (AMD EPYC).", "Our DFT code, r²SCAN+SOC single point with density of states (8 atoms, 108 k-points, 864-point k-mesh for the density of states): 44 s on 16 vCPUs (AMD EPYC).", "Together these used 29 vCPU-minutes."]}}